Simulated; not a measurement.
{"formula": "CuH", "space_group": "P6_3mc", "property": "relaxed structure and ground state", "method": {"name": "BLYP", "program": "dft", "in_general": "The crystal is relaxed with density functional theory in a plane-wave PAW code, using BLYP, a GGA functional, with spin. DFT starts from a learned potential's guess (PET-MAD or PET-OMat) where that lies near the starting structure, and from the starting structure too where the guess goes far. A few collinear magnetic orders are tried wherever a moment survives, and the relaxation keeps the starting symmetry unless such an order lowers it. All this is at 0 K, for perfectly ordered crystals, without zero-point energy, spin–orbit coupling, a Hubbard U or long-range dispersion forces."}, "values": {"volume_Å3_per_atom": 8.64, "density_g_per_cm3": 6.2, "formation_energy_eV_per_atom": 0.173, "band_gap_eV": 0.54, "least_direct_gap_eV": 1.87, "magnetic_order": "none"}, "structure": {"cell": {"a": 2.911, "c": 4.709}, "sites": [["Cu", "2b", "1/3", "2/3", 0], ["H", "2b", "1/3", "2/3", 0.3782]], "relaxed_in": "BLYP", "starting_structure": "a measured one from the Crystallography Open Database", "before_relaxation": {"space_group": "P6_3mc", "cell": {"a": 2.893, "c": 4.614}, "sites": [["Cu", "2b", "1/3", "2/3", 0], ["H", "2b", "1/3", "2/3", 0.385]]}}, "measured": ["Measured at an unlisted temperature: a = 2.893 Å and c = 4.614 Å (Wyckoff, Crystal Structures, volume 1, 1963; COD 9008866). The relaxed volume is 3.3% larger. In the measured cell, the relaxed fractional coordinates put every atom within 0.02 Å of its measured place."], "notes_on_the_results": {"notes": ["Relaxed CuH: space group P6_3mc, 4 atoms in the primitive cell, 8.64 Å³ per atom, 6.20 g/cm³", "Neighbours: Cu has 4 H at 1.78 Å and 12 Cu (6 at 2.89 and 6 at 2.91 Å) [CuH₄ tetrahedron]. H has 4 Cu at 1.78 Å.", "Formation energy: 0.173 eV per atom, from fcc Cu (space group Fm-3m) and H₂ molecules.", "Magnetism: no moments survive from a start with parallel spins.", "Band gap (BLYP): 0.54 eV, indirect, from a point near k = (0.24, 0.24, 0) to Γ. The least direct gap is 1.87 eV, at a point near k = (0.33, 0.32, 0). Here k is in the reciprocal axes of the conventional cell."]}, "run_times": {"this_calculation": ["BLYP single point, 3 runs (4 atoms): from 3 s (320 k-points, spin-polarised) to 3 s (1,352 k-points) on 4 vCPUs (AMD EPYC), summing to 9 s.", "BLYP relaxation (4 atoms, 726 k-points, 7 steps): 4 s on 4 vCPUs (AMD EPYC).", "BLYP single point with band energies, 5 runs (4 atoms, 847 k-points): from 2 s (bands at 27 k-points) to 4 s (bands at 260 k-points) on 4 vCPUs (AMD EPYC), summing to 13 s.", "Together these used 1.7 vCPU-minutes."]}}